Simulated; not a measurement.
{"formula": "Li3Zn2", "space_group": "R-3m", "property": "relaxed structure and formation energy", "method": {"name": "r²SCAN", "program": "dft", "known_error": "On alloys and other crystals with few anions or none in our tests, it missed measured formation enthalpies by 0.05 eV per atom and volumes by 1.5% on average. Its competing phases and elements may have used any of our builds. Put on one zero, their energies agreed within 0.13 meV per atom in nine of ten, but about one magnetic run in fifty ended in another state."}, "notes": ["A learned potential took the relaxation's first steps, and DFT finished it. No distortion of lower symmetry was looked for, except any that an order of spins or orbitals brings, so the crystal may be unstable against one.", "The hull is built from a list of measured and predicted phases of these elements, in the same method. Most of those were relaxed by a learned potential and then loosely by DFT, which in a few left the potential's cell as it was.", "The states at the Fermi level are averaged over about 0.1 eV.", "A label such as Li1 counts that element's sites, in the structure's order.", "The formation energy is relative to bcc Li and hcp Zn."], "values": {"formation_energy_eV_per_atom": -0.167, "energy_above_hull_meV_per_atom": 1, "cohesive_energy_eV_per_atom": 1.7, "band_gap_eV": 0.0, "states_at_fermi_level_per_eV_per_atom": 0.33, "unenhanced_sommerfeld_coefficient_mJ_per_K2_per_mol_of_atoms": 0.77, "density_g_per_cm3": 3.37, "volume_Å3_per_atom": 14.93, "magnetic_order": "none", "dimensions_of_bonding": 3, "is_polar": false, "nearest_neighbours_Å": {"Zn–Zn": 2.59, "Li–Zn": 2.63, "Li–Li": 2.65}, "neighbours": {"Li1": "2 Zn at 2.63 Å and 6 Li at 2.68 Å", "Li2": "7 Li (1 at 2.65, 3 at 2.68 and 3 at 3.16 Å) and 7 Zn (3 at 2.69, 1 at 2.92 and 3 at 3.01 Å)", "Zn": "3 Zn at 2.59 Å and 8 Li at 2.63 to 3.01 Å"}, "lowest_mixture_of_other_formulas": [{"formula": "LiZn", "space_group": "Fd-3m", "share_of_atoms": 0.8, "formation_energy_eV_per_atom": -0.21, "structure_is_from": "the Materials Project"}, {"formula": "Li", "share_of_atoms": 0.2}], "energy_above_that_mixture_meV_per_atom": 1}, "structure": {"cell": {"a": 4.335, "c": 13.756}, "sites": [["Li", "3a", 0, 0, 0], ["Li", "6c", 0, 0, 0.4037], ["Zn", "6c", 0, 0, 0.1913]], "relaxed_in": "r²SCAN", "before_relaxation": {"source": "a calculated one, made by putting other elements into a structure from the Materials Project or the Crystallography Open Database and relaxing it with the learned potential PET-OMat", "space_group": "R-3m", "cell": {"a": 4.37, "c": 13.799}, "sites": [["Li", "3a", 0, 0, 0], ["Li", "6c", 0, 0, 0.4028], ["Zn", "6c", 0, 0, 0.1946]]}}, "notes_on_the_results": {"notes": ["Another structure of this formula, one from Alexandria in space group Fddd, lies 49 meV per atom above the crystal.", "No lower state came from starting with parallel spins."]}, "run_times": {"relaxation_and_ground_state": ["The learned potential PET-MAD, first guess at the structure, which DFT may not use (5 atoms): 14 s on 4 vCPUs (AMD EPYC).", "r²SCAN single point, 5 runs (5 atoms): from 5 s (448 k-points, light settings) to 8 s (1,600 k-points) on 4 vCPUs (Intel Xeon), summing to 33 s.", "r²SCAN relaxation (5 atoms, 675 k-points, 6 steps): 10 s on 4 vCPUs (Intel Xeon).", "r²SCAN single point with band energies (5 atoms, 675 k-points, bands at 292 k-points): 10 s on 4 vCPUs (Intel Xeon).", "Together these used 4.5 vCPU-minutes."]}}